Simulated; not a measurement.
{"formula": "Y3Cu2Al9", "space_group": "Immm", "property": "plasma frequency and Fermi velocity", "method": {"name": "r²SCAN", "program": "The DFT code and BoltzTraP2 26.3.1", "known_error": "In our tests on 28 metals, its plasma frequencies missed the measured ones by 13% in the median and were mostly too high, most of all in the magnets Fe and FeSn, at 1.7 and 2.6 times the measured."}, "notes": ["BoltzTraP2 interpolated the bands from 980 irreducible k-points. The sums over the Fermi surface are at 300 K, without spin–orbit coupling. The plasma frequency is Drude's, unscreened. All electrons are taken to have one mean free path λ, which isn't calculated. Correlations that make electrons heavier are left out."], "values": {"plasma_frequency_eV": 3.18, "rms_fermi_velocity_1e5_m_per_s": 5.21, "resistivity_times_mean_free_path_1e-16_ohm_m2": 27.2, "lowest_plasma_frequency_eV": 2.53, "highest_plasma_frequency_eV": 3.77, "resistivity_times_mean_free_path_along_best_axis_1e-16_ohm_m2": 19.7, "resistivity_times_mean_free_path_along_worst_axis_1e-16_ohm_m2": 42.1}, "structure": {"cell": {"a": 4.239, "b": 9.979, "c": 12.114}, "sites": [["Y", "2a", 0, 0, 0], ["Y", "4i", 0, 0, 0.3131], ["Cu", "4h", 0, 0.2114, 0.5], ["Al", "2d", 0.5, 0, 0.5], ["Al", "8l", 0, 0.2795, 0.1255], ["Al", "8l", 0, 0.3687, 0.341]], "relaxed_in": "r²SCAN", "starting_structure": "a calculated one from the Alexandria database"}, "ground_state": {"method": "r²SCAN", "program": "dft", "energy_above_hull_meV_per_atom": 26, "magnetic_order": "none"}, "notes_on_the_results": {"notes": ["The plasma frequency is 3.77 eV along a, 3.12 along b and 2.53 along c, with a root mean square of 3.18. On their own k-mesh, these sums have 0.26 states per eV and atom at the Fermi level.", "The resistivity times λ is 19.7 × 10⁻¹⁶ Ω m² along a, 27.8 along b and 42.1 along c, with a harmonic mean of 27.2."]}, "run_times": {"this_property": ["r²SCAN single point with band energies, 7 runs (14 atoms, 192 k-points): from 10 s (bands at 60 k-points) to 23 s (bands at 980 k-points) on 16 vCPUs (AMD EPYC), summing to 1.7 min.", "BoltzTraP2, band interpolation and Boltzmann transport, 4 runs (14 atoms): from 4 s (5 bands, 60 irreducible k-points) to 10 s (5 bands, 980 irreducible k-points) on 4 vCPUs (AMD EPYC), summing to 23 s.", "Together these used 29 vCPU-minutes."]}}